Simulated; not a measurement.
{"formula": "AgAuC4S4O12F12", "space_group": "C2/c", "property": "Bader charges", "method": {"name": "r²SCAN+rVV10, with Bader's analysis of the density", "program": "our DFT code", "known_error": "In our tests on over 100 crystals, our DFT code's and VASP's mean charges of an element differed by 0.01 e in the median, and by about 0.3 e at most, in perchlorates, where our DFT code's match a calculation with all the electrons."}, "notes": ["Sites are numbered by element in the order of the structure's list, and are given only where an element's atoms differ by 0.05 e or more.", "A Bader charge is not an oxidation state: in a salt it's usually smaller, and in an alloy it also counts how the atoms share the space.", "Our own script averages the atoms' charges, and gives any maximum of the density on a bond between two like atoms of a non-metal or metalloid to those atoms.", "The values leave out spin–orbit coupling.", "The remaining notes are on the crystal's structure and ground state.", "r²SCAN+rVV10 puts Cu's and Ag's filled d levels too high, so such a compound's gap is typically 0.8 to 1.5 eV too narrow, and can close."], "caution": "The crystal's structure or ground state is in some doubt; see the notes after the results.", "values": {"mean_charges_e": {"Ag": 0.83, "Au": 1.38, "C": 1.92, "S": 3.38, "O": -1.29, "F": -0.66}, "charges_of_unlike_sites_e": {"O1": -1.35, "O2": -1.18, "O3": -1.18, "O4": -1.35, "O5": -1.35, "O6": -1.34}, "mean_basin_volumes_Å3": {"Ag": 19.2, "Au": 17.8, "C": 3.2, "S": 5.0, "O": 15.2, "F": 15.0}}, "structure": {"cell": {"a": 21.672, "b": 4.787, "c": 17.236, "beta": 101.89}, "sites": [["Ag", "4e", 0, 0.3502, 0.25], ["Au", "4a", 0, 0, 0], ["C", "8f", 0.171, 0.2192, 0.9078], ["C", "8f", 0.1732, 0.1799, 0.6468], ["S", "8f", 0.0846, 0.1593, 0.8811], ["S", "8f", 0.0925, 0.3315, 0.6265], ["O", "8f", 0.0542, 0.4273, 0.878], ["O", "8f", 0.0523, 0.0656, 0.6091], ["O", "8f", 0.0773, 0.0118, 0.4533], ["O", "8f", 0.0859, 0.4924, 0.0582], ["O", "8f", 0.0755, 0.0077, 0.3104], ["O", "8f", 0.0867, 0.4467, 0.7015], ["F", "8f", 0.1858, 0.3774, 0.9719], ["F", "8f", 0.1881, 0.348, 0.8472], ["F", "8f", 0.1878, 0.0884, 0.5801], ["F", "8f", 0.2004, 0.0247, 0.4204], ["F", "8f", 0.1763, -0.0296, 0.6977], ["F", "8f", 0.2135, 0.6213, 0.178]], "relaxed_in": "r²SCAN+rVV10", "starting_structure": "a calculated one from the Materials Cloud three-dimensional crystals database, as copied in the data set Massive Atomic Diversity"}, "ground_state": {"method": "r²SCAN+rVV10", "program": "our DFT code", "energy_above_hull_meV_per_atom": 193, "magnetic_order": "none"}, "notes_on_the_results": {"notes": ["The remaining notes are on the crystal's structure and ground state.", "The crystal's relaxation moved far from the starting structure."]}, "run_times": {"this_property": ["Our DFT code, r²SCAN+rVV10 single point with Bader charges (68 atoms, 60 k-points): 64 s on 16 vCPUs (AMD EPYC)."]}}